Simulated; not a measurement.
{"formula": "GaAlTeO6", "space_group": "P4_2nm", "property": "Bader charges", "method": {"name": "r²SCAN, with Bader's analysis of the density", "program": "our DFT code", "known_error": "In our tests on over 100 crystals, our DFT code's and VASP's mean charges of an element differed by 0.01 e in the median, and by about 0.3 e at most, in perchlorates, where our DFT code's match a calculation with all the electrons."}, "notes": ["A Bader charge is not an oxidation state: in a salt it's usually smaller, and in an alloy it also counts how the atoms share the space.", "Our own script averages the atoms' charges, and gives any maximum of the density on a bond between two like atoms of a non-metal or metalloid to those atoms.", "The values leave out spin–orbit coupling.", "The remaining notes are on the crystal's structure and ground state.", "The gap in r²SCAN is typically 20 to 30% too narrow, by our tests."], "structure": {"cell": {"a": 4.506, "c": 8.854}, "sites": [["Ga", "2a", 0, 0, 0], ["Al", "2a", 0, 0, 0.3303], ["Te", "2a", 0, 0, 0.6654], ["O", "4c", 0.1907, 0.1907, 0.4973], ["O", "4c", 0.1965, 0.1965, 0.1697], ["O", "4c", 0.1988, 0.1988, 0.8283]], "relaxed_in": "r²SCAN", "starting_structure": "a calculated one from the Alexandria database"}, "values": {"mean_charges_e": {"Ga": 2.07, "Al": 2.6, "Te": 3.5, "O": -1.36}, "mean_basin_volumes_Å3": {"Ga": 6.8, "Al": 3.2, "Te": 8.3, "O": 11.9}}, "ground_state": {"method": "r²SCAN", "program": "our DFT code", "energy_above_hull_meV_per_atom": 3, "magnetic_order": "none"}, "run_times": {"this_property": ["Our DFT code, r²SCAN single point with Bader charges (18 atoms, 192 k-points): 27 s on 4 vCPUs (AMD EPYC)."]}}